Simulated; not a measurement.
{"formula": "Hf4C3", "space_group": "R-3m", "property": "electric field gradients and quadrupole couplings", "method": {"name": "r²SCAN", "program": "dft", "known_error": "In our tests on 74 crystals, 83 quadrupole couplings of various elements lay typically 10% from the measured ones, and within 25% four times in five, though small ones can be far off."}, "notes": ["The gradients are for atoms at rest. Vzz is the tensor's principal value of largest size. A coupling is the size of eQVzz/h, for the isotope's tabulated quadrupole moment Q (Stone, IAEA, INDC(NDS)-0833, 2021). A site's number counts its element's sites in the structure's order.", "Spin–orbit coupling is left out, which can move the gradients at and beside Hf. In our tests it moved some heavy elements' by next to nothing, and Bi's in Bi₂Se₃ by over half."], "caution": "Some of these results are doubtful; see the notes after them.", "structure": {"cell": {"a": 3.29, "c": 31.862}, "sites": [["Hf", "6c", 0, 0, 0.1226], ["Hf", "6c", 0, 0, 0.2926], ["C", "3a", 0, 0, 0], ["C", "6c", 0, 0, 0.4189]], "relaxed_in": "r²SCAN", "starting_structure": "a calculated one from the Open Quantum Materials Database"}, "values": {"sites": {"Hf1": {"Vzz_1e21_V_per_m2": 4.57, "asymmetry": 0.0, "Vzz_axis": "along c", "isotope": "177Hf", "quadrupole_coupling_size_MHz": 373, "highest_NQR_line_MHz": 79.8}, "Hf2": {"Vzz_1e21_V_per_m2": 0.22, "asymmetry": 0.0, "Vzz_axis": "along c", "isotope": "177Hf", "quadrupole_coupling_size_MHz": 18.1, "highest_NQR_line_MHz": 3.88}, "C1": {"Vzz_1e21_V_per_m2": 0.55, "asymmetry": 0.0}, "C2": {"Vzz_1e21_V_per_m2": 0.4, "asymmetry": 0.0}}}, "ground_state": {"method": "r²SCAN", "program": "dft", "energy_above_hull_meV_per_atom": 36, "magnetic_order": "none"}, "notes_on_the_results": {"notes": ["At C1 and C2, a coarser mesh of k-points may change the gradient by up to a quarter, or by 0.04 × 10²¹ V/m² where it is small."]}, "run_times": {"this_property": ["r²SCAN single point with electric field gradients (7 atoms, 4,563 k-points): 15 s on 16 vCPUs (AMD EPYC).", "r²SCAN single point with electric field gradients (7 atoms, 2,000 k-points): 15 s on 4 vCPUs (AMD EPYC).", "Together these used 5.0 vCPU-minutes."]}}